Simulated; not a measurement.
{"formula": "Cs2Tl2TeSe2", "space_group": "C2/m", "property": "spin–orbit splittings at the band edges", "method": {"name": "r²SCAN with spin–orbit coupling", "program": "dft", "known_error": "In our tests on 11 semiconductors with no atom heavier than tellurium, r²SCAN's split-off energies were typically 5% under the measured ones (in Carrier and Wei, arXiv:cond-mat/0403409), while its gaps are usually too narrow, and its spin splittings have had only one test against measurement (Sakano et al., arXiv:1205.3005)."}, "notes": ["The bands, and so the gap, were made self-consistent with spin–orbit coupling, with no atom moved.", "The crystal has an inversion, which with time reversal keeps every level twofold, so no band's spins are split.", "Coordinates of k are in the reciprocal axes of the conventional cell."], "caution": "The crystal's structure or ground state is in some doubt; see the notes after the results.", "structure": {"cell": {"a": 15.301, "b": 4.471, "c": 9.968, "beta": 122.5}, "sites": [["Cs", "4i", 0.453, 0, 0.2636], ["Tl", "4i", 0.197, 0, 0.3097], ["Te", "2a", 0, 0, 0], ["Se", "4i", 0.1601, 0, 0.5703]], "relaxed_in": "r²SCAN+rVV10", "starting_structure": "a calculated one from the Alexandria database"}, "values": {"r²SCAN_gap_without_the_coupling_eV": 0.5, "r²SCAN_gap_with_the_coupling_eV": 0.47, "valence_top_at": "near k = (0, 0, 0.17)", "conduction_bottom_at": "near k = (0.29, 0, 0)", "valence_spin_splitting_meV": 0, "valence_spin_splitting_coefficient_α_eV_Å": 0, "conduction_spin_splitting_meV": 0, "conduction_spin_splitting_coefficient_α_eV_Å": 0}, "ground_state": {"method": "r²SCAN+rVV10", "program": "dft", "energy_above_hull_meV_per_atom": 65, "magnetic_order": "none"}, "notes_on_the_results": {"notes": ["Without the coupling, neither edge is a threefold level that lies clear of the other bands, so no split-off energy is given.", "The remaining notes are on the crystal's structure and ground state.", "In r²SCAN+rVV10, a gap as narrow as this crystal's is often half the real one, or less."]}, "run_times": {"this_property": ["r²SCAN single point, 2 runs (7 atoms): 11 s (40 k-points) and 36 s (144 k-points) on 4 vCPUs (Intel Xeon).", "r²SCAN single point with band energies (7 atoms, 96 k-points, bands at 114 k-points): 11 s on 16 vCPUs (Intel Xeon).", "r²SCAN single point with band energies, 2 runs (7 atoms, 96 k-points): 31 s (bands at 26 k-points) and 35 s (bands at 43 k-points) on 4 vCPUs (Intel Xeon).", "r²SCAN+SOC single point with band energies (7 atoms, 48 k-points, with a search for the band edges over many further k-points): 18 s on 16 vCPUs (Intel Xeon).", "Together these used 15 vCPU-minutes."]}}